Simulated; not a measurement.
{"title": "Selective deposition: binding and first reactions of HfI₄ [hafnium tetraiodide] on bare C54-TiSi₂(001)", "notation": "A star marks what is bound to the surface.", "series": [{"series": "Selective deposition: HfI₄ [hafnium tetraiodide] on each surface", "what_changes": "the surface"}, {"series": "Selective deposition: each precursor on bare C54-TiSi₂(001)", "what_changes": "the precursor"}], "method": {"slab": "The slab was cut from the bulk crystal, with 4 atomic layers. The lowest 2 are held at the bulk's places. For this record DFT relaxed all but the 48 held atoms of the slab's 96 (Ti₃₂Si₆₄), in a periodic cell of 12.55 by 12.62 Å at 98° (1.57 nm²) that is 25 Å high.", "dft": "Plane-wave PAW DFT, with a cutoff of 510 eV (around which the plane waves fade out), a 3×3 mesh of k-points centred on Γ, Gaussian smearing of 0.2 eV and a dipole correction. Each gas is one molecule in a box, at the same cutoff. Structures were converged on r²SCAN+rVV10's own forces, to 0.03 eV/Å unless a doubt says otherwise, by our optimiser, in which a learned potential only chooses the next point. Each energy is then a single point with a search for lower electronic states, magnetic ones included. The values in optB88-vdW, rev-vdW-DF2 and RPBE are such single points on r²SCAN+rVV10's structures, and not those methods' own minima or saddles. RPBE has no dispersion term, so can put a state that dispersion binds, as it does a large adsorbed molecule, far too high.", "search_for_poses": "Poses of the whole molecule were proposed by the learned potential PET-MAD-S 1.6.0 and another learned potential, from 208 starts and by brief heating. DFT relaxed 6 of the lowest. The bound state is the lowest that stayed whole, of those and of the reactions' own starts, and a lower one may exist.", "search_for_reactions": "The sorts of reaction were chosen by rule, from the molecule's groups and the face's sites. Each was searched with the potential PET-MAD (PET-MAD-S 1.6, learned from r²SCAN without spin), with D3(BJ) added, from many docked starts at a few sites of each kind and from the lowest poses, by climbing from half-made bonds and by driving them. DFT followed the likeliest paths of the likeliest sorts, going by their tops and by how firmly their products are held. A product is its own path's, and a lower one may lie at another site. A saddle has a negative curvature in DFT, and was followed down on both sides. No barrier was searched for between the gas, the bound state and a path's own start. A lower path, or another reaction altogether, may exist.", "warnings": "The optimiser's points go through the program's interface for dynamics, which can warn of a trajectory's energy whenever the search jumps to an unrelated structure. A real change of electronic state at a given structure shows against its single point, and is then listed as a doubt.", "states": "All of these are r²SCAN+rVV10's, unless a key names another method. An atom's number is its place in the cell, and a bonded neighbour is any atom within about 1.3 times the sum of the covalent radii, which at a saddle can be a mere contact. Energies count from the surface before the step, with any arriving gas far away. An imaginary wavenumber is from DFT's curvature along a direction that the optimiser's model gave, so its size is a lower limit. Where a molecule has no bound empty level, its LUMO is a state of its box. The dipole is the whole cell's, and is positive where its positive end is on top. Lists of vibrations hold the other atoms still, and so can give a smaller imaginary one. Positions are those of the molecule and the atoms that hold it, with the vacuum along +z."}, "known_errors": ["This method's transition states missed our check against measurements: r²SCAN+rVV10 put 18 of 19, mostly of small molecules on silicon and metals, lower against the gas than experiments do, and was off by 0.38 eV on average (76% of their mean size, or 3.7 decades in a rate at 250 °C), and rev-vdW-DF2 by 0.30 eV (59%). A second check judged r²SCAN+rVV10's mean errors by pass marks that we fixed beforehand. Its measurements are mostly of small molecules, and its desorptions mostly of weakly bound ones, near 200 K. The 55 free-energy barriers to desorption from metals were 22% off, mostly too high, which passes, but is no better than guessing one value for all (rev-vdW-DF2 was 30% off, mostly too low, and misses). Without Au and Ag r²SCAN+rVV10's error is 32%, which would miss. The 31 on bare oxides and graphite were 18% off, which passes (rev-vdW-DF2 was 29% off, and misses). The 20 prefactors of desorption were 1.5 decades off, mostly too high, which only just passes, but is no better than guessing one value for all. The 16 free-energy barriers to a first reaction on metals were 26% off, mostly too low, which misses (rev-vdW-DF2 was 26% off, mostly too low, and misses). The 14 free-energy barriers to a layer's decomposition on metals were 51% off, mostly too high, which misses, and is no better than guessing one value for all (rev-vdW-DF2 was 50% off, and misses). The worst was four times too high, in a perfect layer that left its fragments no free site, and 3 more layers gave no value. The 10 chances that a precursor reacts at a collision were 4.2 decades off, too high in 8, which misses, and is no better than guessing one value for all (rev-vdW-DF2 was 4.0 decades off, too high in 8, and misses). About half of those references are our estimates from the dose that saturates a face, whereas the calculation is for its best site. The 12 chances that H₂ or CH₄ reacts at a collision with a metal were 1.6 decades off, too high in 12, which passes (rev-vdW-DF2 was 1.0 decades off, too high in 10, and passes). The 43 full layers' densities were 27% off, which misses. On metals the outcome was right for 42 of 43 molecules that react on heating, and 18 of 27 that leave whole, which misses. Another 5 of its slowest cases hadn't ended. No rate was checked for a precursor of Mo, Ru or Hf, on a native oxide, or for any precursor on a layer.", "In r²SCAN+rVV10, 39 bound states moved by 0.02 eV on average (1% of the binding), and by 0.2 eV at most. The tops of 34 fastest reactions moved by 0.11 eV (11% of the barrier): four were lower by 0.1 to 0.5 eV, and three were higher, the worst by 0.8 and 1.2 eV. Once a slower reaction's top fell by 0.5 eV, which made it the fastest. Both searches share their potentials and their rules for sites, so they can miss the same path.", "Outside the rates, energies are electronic ones, extrapolated to no smearing, with no zero-point, thermal or entropy terms and no spin–orbit coupling. They hold for this slab and coverage, and the slab's size wasn't varied for this case.", "The face is one ideal slab, without steps, defects or impurities other than any that its description names, and it carries one such molecule in each cell.", "These are calculated steps on ideal slabs, and no forecast of whether or where a film grows, even where the methods agree. A rule that we built on such steps called 22 of 50 published cases of selective deposition rightly (44%), where always saying “no selectivity” gets 25.", "The TiSi₂(001) slab isn't in its lowest form. The values here count from the slab as it was prepared, unless they say otherwise. We didn't test whether a state has taken a lower form."], "binding": {"value": {"quantity": "adsorption energy, which is negative where it binds. With its sign turned it's the barrier to desorption, if none lies in the way of adsorption", "eV": {"r²SCAN+rVV10": -4.85, "optB88-vdW": -4.53, "rev-vdW-DF2": -4.61, "RPBE": -2.61}, "agreement": "The slab's 3 methods with dispersion agree on the sign, and span 0.32 eV, or 7% of r²SCAN+rVV10's value. RPBE, without dispersion, has the same sign as r²SCAN+rVV10."}, "relaxed_poses_above_the_lowest_in_r²SCAN+rVV10_eV": "0.00, 0.01, 0.45, 0.45, 0.45, 0.45. These are the relaxations' own energies, before any search for a lower magnetic state.", "held_by": "2 bonds between its Hf and the face's Si and 4 bonds between its I and the face's Ti", "shortest_distances_Å": {"its Hf to the face's Si": 2.58, "its I to the face's Ti": 2.85}, "its_most_stretched_bond": "Hf–I, by 15%", "states": {"the surface alone": {"bonded_neighbours_Å": {"Si82": "Si94 2.51, Si60 2.60, Si92 2.72, Si96 2.83, Ti50 2.55, Ti78 2.70, Ti74 2.80, Ti76 2.80", "Si96": "Si84 2.50, Si72 2.60, Si86 2.71, Si82 2.83, Ti52 2.55, Ti76 2.71, Ti80 2.79, Ti78 2.80"}, "bader_charges_e": {"Si82": -0.58, "Si96": -0.58}, "work_function_eV": 3.84, "dipole_e_Å": 0.05}, "the free molecule": {"bonded_neighbours_Å": {"Hf97": "I100 2.66, I99 2.66, I101 2.66, I98 2.66"}, "bader_charges_e": {"Hf97": 2.0}, "homo_lumo_gap_eV": {"r²SCAN+rVV10": 3.94}}, "the bound molecule": {"bonded_neighbours_Å": {"Si82": "Si60 2.48, Si96 2.66, Si92 2.66, Ti50 2.55, Ti76 2.67, Ti78 2.78, Ti74 2.82, Hf97 2.58", "Si96": "Si72 2.48, Si82 2.66, Si86 2.66, Ti52 2.55, Ti78 2.67, Ti76 2.78, Ti80 2.82, Hf97 2.58", "Hf97": "Si96 2.58, Si82 2.58, I98 2.82, I101 2.82, I100 3.06, I99 3.07"}, "bader_charges_e": {"Si82": -0.68, "Si96": -0.68, "Hf97": 1.58, "sum over the atoms from the gas": -0.77}, "work_function_eV": 4.2, "dipole_e_Å": -0.29}}, "vibrations": {"method": "r²SCAN+rVV10, harmonic, with imaginary wavenumbers written as negative", "moving_atoms": "HfI4Si2", "zero_point_energy_less_the_reactants_eV": 0.04, "wavenumbers_per_cm": [395, 348, 281, 245, 228, 187, 173, 147, 114, 105, 88, 86, 86, 77, 69, 62, 62, 60, 39, 34, 33]}, "positions_Å": "Ti74 2.23 11.74 12.48; Ti76 5.80 8.60 12.46; Ti78 6.80 13.26 12.46; Ti80 10.37 10.12 12.48; Si82 4.99 11.14 12.42; Si96 7.61 10.72 12.42; Hf97 6.30 10.93 14.64; I98 5.57 8.28 15.28; I99 3.40 11.75 15.21; I100 9.19 10.11 15.20; I101 7.03 13.58 15.28"}, "reactions": [{"sort": "scission of its Hf–I bond", "equation": "HfI₄ → HfI₃* + I*", "reacting_bonds": {"where_the_path's_search_began": "with only the ligand brought to a Ti atom bonded to eight Si and two Ti", "bonds_to_break": ["Hf97–I98"], "pairs_that_the_search_drew_together": ["I98–Ti73"]}, "outcome": "One saddle was found on the path.", "doubts": ["Some of these results are doubtful; see the notes after them."], "values": [{"quantity": "barrier, from the bound molecule to the highest saddle", "eV": {"r²SCAN+rVV10": 0.57, "optB88-vdW": 0.43, "rev-vdW-DF2": 0.47, "RPBE": 0.36}, "agreement": "The slab's 3 methods with dispersion span 0.14 eV, or 25% of r²SCAN+rVV10's value."}, {"quantity": "energy of the highest saddle, from the reactants apart", "eV": {"r²SCAN+rVV10": -4.28, "optB88-vdW": -4.1, "rev-vdW-DF2": -4.15, "RPBE": -2.25}, "agreement": "The slab's 3 methods with dispersion agree on the sign, and span 0.18 eV, or 4% of r²SCAN+rVV10's value. RPBE, without dispersion, has the same sign as r²SCAN+rVV10."}, {"quantity": "reaction energy with all the products on the surface, from the reactants apart", "eV": {"r²SCAN+rVV10": -4.55, "optB88-vdW": -4.32, "rev-vdW-DF2": -4.35, "RPBE": -2.39}, "agreement": "The slab's 3 methods with dispersion agree on the sign, and span 0.23 eV, or 5% of r²SCAN+rVV10's value. RPBE, without dispersion, has the same sign as r²SCAN+rVV10."}], "states": [{"state": "the path's start", "is": "a minimum", "energy_eV": -4.84, "lengths_Å": {"Hf97–I98": 3.05, "I98–Ti73": 2.94}, "bonded_neighbours_Å": {"Ti73": "8 Si at 2.58 to 2.86, I98 2.94", "Hf97": "Si85 2.59, Si89 2.59, I100 2.82, I101 2.82, I99 3.05, I98 3.05", "I98": "Ti73 2.94, Hf97 3.05"}, "bader_charges_e": {"Ti73": 1.3, "Hf97": 1.58, "I98": -0.58, "sum over the atoms from the gas": -0.77}, "work_function_eV": 4.19, "dipole_e_Å": -0.28, "other_bonds_since_the_reactants": "Ti75–I100, Ti77–I99, Ti78–I101, Si85–Hf97 and Si89–Hf97 formed, and Si82–Si94 and Si83–Si95 parted"}, {"state": "the saddle", "is": "a saddle", "energy_eV": -4.28, "lengths_Å": {"Hf97–I98": 5.27, "I98–Ti73": 2.66}, "imaginary_wavenumber_per_cm": 28, "bonded_neighbours_Å": {"Ti73": "8 Si at 2.63 to 2.95, I98 2.66", "Hf97": "Si85 2.42, Si89 3.01, Si94 3.16, I101 2.77, I100 2.85, I99 2.87", "I98": "Ti73 2.66"}, "bader_charges_e": {"Ti73": 1.34, "Hf97": 1.57, "I98": -0.55, "sum over the atoms from the gas": -0.77}, "work_function_eV": 4.32, "dipole_e_Å": -0.4, "other_bonds_since_the_reactants": "Ti75–I100, Ti77–I99, Ti78–I101, Si85–Hf97, Si89–Hf97 and Si94–Hf97 formed, and Si81–Si93 and Si82–Si94 parted"}, {"state": "the path's end", "is": "a minimum", "energy_eV": -4.55, "lengths_Å": {"Hf97–I98": 5.96, "I98–Ti73": 2.66}, "bonded_neighbours_Å": {"Ti73": "8 Si at 2.61 to 2.92, I98 2.66", "Hf97": "Si85 2.50, Si94 2.67, I99 2.79, I101 2.79, I100 2.95", "I98": "Ti73 2.66"}, "bader_charges_e": {"Ti73": 1.34, "Hf97": 1.54, "I98": -0.56, "sum over the atoms from the gas": -0.78}, "work_function_eV": 4.26, "dipole_e_Å": -0.34, "other_bonds_since_the_reactants": "Ti75–I100, Ti77–I99, Ti78–I101, Si85–Hf97 and Si94–Hf97 formed, and Si81–Si93 parted"}], "vibrations_at_its_top": {"method": "r²SCAN+rVV10, harmonic, with imaginary wavenumbers written as negative", "moving_atoms": "HfI4Si3", "zero_point_energy_less_the_reactants_eV": 0.02, "wavenumbers_per_cm": [489, 282, 251, 235, 229, 227, 220, 184, 174, 162, 137, 135, 124, 101, 82, 78, 72, 49, 39, 38, 35, 29, 26, -25]}, "positions_Å": {"the saddle": "Ti73 0.46 2.34 12.53; Ti75 -3.17 5.48 12.55; Ti77 4.96 3.93 12.52; Ti78 -4.02 0.76 12.45; Si85 -4.95 3.48 12.14; Si89 -2.42 2.96 12.53; Si94 -6.69 1.40 12.53; Hf97 -4.72 2.93 14.48; I98 0.47 2.35 15.20; I99 -7.29 3.83 15.38; I100 -3.34 5.24 15.41; I101 -3.75 0.48 15.35", "the path's end": "Ti73 0.42 2.37 12.52; Ti75 -3.14 5.48 12.51; Ti77 4.97 3.86 12.46; Ti78 -3.99 0.76 12.48; Si85 -4.85 3.31 12.30; Si94 -6.73 1.19 12.59; Hf97 -5.56 2.54 14.58; I98 0.37 2.40 15.18; I99 4.58 3.74 15.31; I100 -3.92 4.89 15.28; I101 -3.67 0.63 15.34"}, "notes_on_the_results": {"doubts": ["By the path's start, Si82–Si94 and Si83–Si95 parted too. The energies include that.", "By the path's end, Si81–Si93 parted too. The energies include that.", "At the saddle none of the step's own bonds is clearly forming or breaking: each is either well beyond a bond's length or little changed by the unstable mode, in which Hf97 moves most. So it's either a very loose saddle or that of another motion on the way, such as a group's turning. Values that rest on it are this path's, and a better path may lie lower."]}}], "rates": {"about": "Rates are by transition-state theory, from each named method's energies on r²SCAN+rVV10's structures, with a value for each temperature. The spread is the range of the methods' logarithms. rev-vdW-DF2 and optB88-vdW are close kin, so their agreement shows little. Gases are ideal, with their translation, rigid rotation, symmetry number and spin. Calculated vibrations are r²SCAN+rVV10's harmonic ones, of the whole molecule and of the surface's light atoms that it engages. A small imaginary one counts as real, and any under 50 cm⁻¹ is raised to that. Every site is taken to cover 0.2 nm², to match the calculated one, to ignore its neighbours and to trap each molecule that strikes it while it's empty. Desorption follows from that by detailed balance. “At once” marks a constant over kT/h, about 10¹³ s⁻¹, where this theory fails and no spread is given. A reaction's rate is how fast an unreacted site is converted for good, if that were its only reaction. A product can fall back until its by-product leaves, or until a further step uses it up, which is assumed to take a second. Only the time that a site spends unreacted is counted, so a rate can exceed that step's. The rate includes the wait for a molecule, so it can't exceed the collisions, and methods that all reach that limit may still differ on the barrier. Tunnelling, other conformers and a weakly bound molecule's free gliding are left out, so the spread isn't the whole error. These are single steps on an ideal face, and not rates of growth.", "celsius": [150, 250, 350, 450], "gas_pressure_Pa": 10, "log10_collisions_with_a_site_per_second": [4.0, 3.9, 3.9, 3.9], "the_whole_molecule": {"vibrations": "calculated", "entropy_of_adsorption_J_per_mol_K_at_250_C_and_1_bar": -210, "desorption": {"log10_prefactor_per_second_at_250_C": 18.7, "arrhenius_activation_energy_eV_at_250_C": {"r²SCAN+rVV10": 4.73, "rev-vdW-DF2": 4.5, "optB88-vdW": 4.41}, "log10_rate_constant_per_second": {"r²SCAN+rVV10": [-37.6, -26.8, -19.5, -14.3], "rev-vdW-DF2": [-34.9, -24.6, -17.7, -12.7], "optB88-vdW": [-33.9, -23.8, -17.0, -12.1], "spread": [3.7, 3.0, 2.5, 2.2]}}, "log10_share_of_sites_taken_if_it_did_not_react": {"r²SCAN+rVV10": [0.0, 0.0, 0.0, 0.0], "rev-vdW-DF2": [0.0, 0.0, 0.0, 0.0], "optB88-vdW": [0.0, 0.0, 0.0, 0.0], "spread": [0.0, 0.0, 0.0, 0.0]}}, "reactions": [{"equation": "HfI₄ → HfI₃* + I*", "note": "By r²SCAN+rVV10 at 150 °C its product mostly falls back, so its rate rests on the assumed further step, and would be higher if that is quicker, as when its parts move apart on the metal or one of them desorbs.", "vibrations": "calculated", "over_its_transition_state_from_the_bound_molecule": {"log10_prefactor_per_second_at_250_C": 12.9, "arrhenius_activation_energy_eV_at_250_C": {"r²SCAN+rVV10": 0.57, "rev-vdW-DF2": 0.47, "optB88-vdW": 0.43}, "log10_rate_constant_per_second": {"r²SCAN+rVV10": [6.1, 7.4, 8.3, 8.9], "rev-vdW-DF2": [7.3, 8.3, 9.1, 9.6], "optB88-vdW": [7.7, 8.7, 9.4, 9.8], "spread": [1.6, 1.3, 1.1, 0.9]}}, "log10_reverse_rate_constant_per_second": {"r²SCAN+rVV10": [8.9, 9.5, 9.9, 10.2], "rev-vdW-DF2": [9.7, 10.2, 10.5, 10.7], "optB88-vdW": [9.5, 10.0, 10.4, 10.6], "spread": [0.8, 0.7, 0.6, 0.5]}, "log10_rate_of_first_reaching_its_product_per_site_per_second": {"r²SCAN+rVV10": [4.0, 3.9, 3.9, 3.9], "rev-vdW-DF2": [4.0, 3.9, 3.9, 3.9], "optB88-vdW": [4.0, 3.9, 3.9, 3.9], "spread": [0.0, 0.0, 0.0, 0.0]}, "log10_rate_per_site_per_second": {"r²SCAN+rVV10": [-2.8, -2.1, -1.7, -1.4], "rev-vdW-DF2": [-2.4, -1.8, -1.4, -1.1], "optB88-vdW": [-1.8, -1.3, -1.0, -0.8], "spread": [1.0, 0.8, 0.7, 0.6]}}]}, "notes_on_the_results": {"doubts": ["This four-layer slab takes a slight (2×1) distortion, which is calculated and not a measured one."]}, "run_times": ["placing of the adsorbate's starts, by geometry alone: 2 s on 4 vCPUs (Intel Xeon).", "relaxations with a learned potential, and not DFT, 2 runs (101 atoms): 1 to 31 s each on one shared H100.", "anneals by molecular dynamics, and relaxations with a learned potential, and not DFT, 2 runs (101 atoms): 19 to 32 s each on one shared H100.", "search for poses with the learned potential PET-MAD-S 1.6.0 and D3 (101 atoms): 826 s on 16 vCPUs (AMD EPYC).", "r²SCAN+rVV10 relaxation, with the learned potential PET-MAD choosing the steps, 7 runs (96 to 101 atoms): 136 to 924 s each on 16 vCPUs (AMD EPYC, Intel Xeon).", "r²SCAN+rVV10 single point, with a search for lower electronic states, 7 runs (96 to 101 atoms): 913 to 2,515 s each on 16 vCPUs (AMD EPYC, Intel Xeon).", "r²SCAN+rVV10 relaxation of a molecule in the DFT code, with the learned potential PET-MAD choosing the steps (5 atoms): 16 s on 8 vCPUs (AMD EPYC).", "r²SCAN+rVV10 single point of a molecule in the DFT code, with a search for lower electronic states (5 atoms): 25 s on 8 vCPUs (AMD EPYC).", "search for the step's paths with the learned potential PET-MAD and D3(BJ) (101 atoms): 1,929 s on 32 vCPUs (AMD EPYC).", "r²SCAN+rVV10 search for saddles and their ends in the DFT code, with the learned potential PET-MAD choosing the steps, 2 runs (101 atoms): 2,396 to 4,890 s each on 32 vCPUs (AMD EPYC, Intel Xeon).", "rev-vdW-DF2 single point of a molecule in the DFT code, with a search for lower electronic states (5 atoms): 19 s on 8 vCPUs (AMD EPYC).", "optB88-vdW single point of a molecule in the DFT code, with a search for lower electronic states (5 atoms): 19 s on 8 vCPUs (AMD EPYC).", "RPBE single point of a molecule in the DFT code, with a search for lower electronic states (5 atoms): 11 s on 8 vCPUs (AMD EPYC).", "rev-vdW-DF2 single point, with a search for lower electronic states, 2 runs (96 to 101 atoms): 256 to 1,218 s each on 16 vCPUs (AMD EPYC, Intel Xeon).", "optB88-vdW single point, with a search for lower electronic states, 2 runs (96 to 101 atoms): 296 to 422 s each on 16 vCPUs (AMD EPYC).", "RPBE single point, with a search for lower electronic states, 2 runs (96 to 101 atoms): 276 to 533 s each on 16 vCPUs (AMD EPYC, Intel Xeon).", "rev-vdW-DF2 single points on 3 structures in the DFT code, with a search for lower electronic states (101 atoms): 3,120 s on 16 vCPUs (Intel Xeon).", "optB88-vdW single points on 3 structures in the DFT code, with a search for lower electronic states (101 atoms): 3,167 s on 16 vCPUs (Intel Xeon).", "RPBE single points on 3 structures in the DFT code, with a search for lower electronic states (101 atoms): 3,025 s on 16 vCPUs (Intel Xeon).", "r²SCAN+rVV10 force constants by finite differences in the DFT code, 9 runs (96 to 101 atoms): 789 to 2,653 s each on 16 vCPUs (AMD EPYC, Intel Xeon).", "r²SCAN+rVV10 force constants by finite differences in the DFT code (5 atoms): 155 s on 8 vCPUs (AMD EPYC)."]}